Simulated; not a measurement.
{"formula": "Ba2InTeS5", "space_group": "Cmc2_1", "property": "phonon spectrum", "method": {"name": "harmonic phonons by finite displacements in r²SCAN+rVV10", "program": "Our DFT code for the forces and phonopy 4.13 for the interpolation, with our own scripts for the force constants and sums", "known_error": "In our tests of r²SCAN, 11 of 136 crystals with a measured structure had an imaginary mode, and in 7 crystals whose lowest mode was at 20i to 73i cm⁻¹, VASP's lay within 9 cm⁻¹ of it."}, "notes": ["The force constants are from frozen waves at 6 distinct wavevectors, on a superlattice that is at least 8 Å across.", "The electrons are smeared by 0.15 eV, which weakens any anomaly that comes from the Fermi surface.", "The zone's boundary is listed only where a wave doubles the cell.", "In a metal an imaginary mode can depend on the functional: in our test on a compound without moments, one of about 70i cm⁻¹ in r²SCAN was a real 75 in PBEsol.", "The k-points can move a metal's low modes far: in our tests a denser mesh raised one by half in one metal, and made a large imaginary one real in another.", "The dispersion's lines are in the reciprocal axes of the conventional cell, and run from Γ up to the wave that doubles the primitive cell. A point with * is interpolated, which is least sure for the lowest branches, and can make a real mode imaginary. On a superlattice under 10 Å across, a low mode with * can be off by half or more, as one was in our test of HfVGe.", "A negative frequency is an imaginary one.", "Wavevectors q are in the reciprocal axes of the conventional cell. After ≡ comes the shortest equivalent one.", "The values leave out spin–orbit coupling."], "caution": "Some of these results are doubtful; see the notes after them.", "structure": {"cell": {"a": 4.367, "b": 17.9, "c": 12.502}, "sites": [["Ba", "4a", 0, 0.106, 0], ["Ba", "4a", 0, 0.1362, 0.3829], ["In", "4a", 0, 0.4364, 0.2496], ["Te", "4a", 0, 0.2218, 0.6574], ["S", "4a", 0, 0.0482, 0.6453], ["S", "4a", 0, 0.2826, 0.0519], ["S", "4a", 0, 0.3149, 0.3454], ["S", "4a", 0, 0.3555, 0.6881], ["S", "4a", 0, 0.4869, 0.9121]], "relaxed_in": "r²SCAN+rVV10", "starting_structure": "a calculated one from the Alexandria database"}, "values": {"has_imaginary_modes": true, "most_imaginary_frequency_cm-1": -100, "most_imaginary_at": "Γ", "highest_frequency_cm-1": 340, "optical_frequencies_at_gamma_cm-1": [-100, -90, 42, 48, 48, 54, 58, 62, 64, 66, 68, 71, 76, 79, 81, 82, 83, 89, 92, 96, 107, 109, 109, 135, 138, 143, 145, 149, 156, 164, 168, 170, 171, 180, 182, 198, 203, 209, 219, 244, 252, 255, 256, 264, 266, 292, 294, 317, 318, 325, 334], "frequencies_at_zone_boundary_cm-1": {"q = (1, 0, 0) ≡ (0, 1, 0)": [-100, -90, 31, 33, 40, 41, 42, 43, 53, 60, 61, 62, 66, 74, 74, 75, 75, 78, 82, 83, 84, 84, 96, 98, 105, 105, 128, 134, 138, 145, 158, 162, 164, 166, 171, 171, 180, 182, 203, 205, 212, 223, 244, 249, 255, 256, 261, 268, 297, 302, 317, 322, 335, 340], "q = (0, 0, 1/2)": [-96, -96, 26, 26, 38, 38, 41, 41, 56, 56, 66, 66, 68, 68, 73, 73, 74, 74, 80, 80, 86, 86, 103, 103, 112, 112, 137, 137, 141, 141, 150, 150, 169, 169, 171, 171, 181, 181, 201, 201, 214, 214, 249, 249, 255, 255, 266, 266, 292, 292, 318, 318, 330, 330], "q = (1, 0, 1/2) ≡ (0, 1, 1/2)": [-96, -96, 31, 31, 46, 46, 48, 48, 54, 54, 60, 60, 68, 68, 76, 76, 77, 77, 83, 83, 84, 84, 93, 93, 107, 107, 131, 131, 141, 141, 160, 160, 164, 164, 171, 171, 181, 181, 205, 205, 216, 216, 248, 248, 255, 255, 264, 264, 299, 299, 320, 320, 336, 336], "q = (1/2, 1/2, 0)": [-90, -89, 56, 58, 60, 63, 63, 64, 71, 72, 73, 73, 79, 81, 85, 87, 95, 96, 111, 114, 114, 118, 124, 124, 136, 137, 140, 142, 150, 151, 161, 162, 171, 172, 198, 198, 201, 202, 210, 211, 212, 216, 226, 226, 243, 245, 269, 273, 291, 293, 313, 314, 317, 317], "q = (1/2, 1/2, 1/2)": [-90, -90, 59, 59, 62, 62, 64, 64, 69, 69, 75, 75, 79, 79, 86, 86, 95, 95, 112, 112, 117, 117, 124, 124, 137, 137, 141, 141, 150, 150, 162, 162, 172, 172, 198, 198, 203, 203, 210, 210, 214, 214, 226, 226, 244, 244, 272, 272, 292, 292, 313, 313, 317, 317]}, "dispersion_cm-1": {"(ζ, 0, 0)": {"ζ = 0": [-100, -90, 0, 0, 0, 42, 48, 48, 54, 58, 62, 64, 66, 68, 71, 76, 79, 81, 81, 83, 89, 92, 96, 107, 109, 109, 135, 138, 143, 145, 149, 156, 165, 168, 170, 171, 180, 182, 198, 203, 209, 219, 244, 252, 255, 256, 264, 266, 292, 294, 317, 318, 325, 334], "ζ = 1/2*": [-90, -89, 56, 58, 59, 63, 63, 65, 68, 72, 75, 77, 79, 82, 84, 84, 96, 96, 112, 112, 115, 119, 124, 124, 135, 137, 140, 142, 150, 150, 162, 162, 172, 172, 198, 198, 201, 203, 210, 211, 212, 216, 225, 227, 243, 245, 269, 273, 291, 293, 312, 314, 317, 317], "ζ = 1": [-100, -90, 31, 33, 40, 41, 42, 43, 53, 60, 61, 62, 66, 74, 74, 75, 75, 78, 82, 83, 84, 84, 96, 98, 105, 105, 128, 134, 138, 145, 158, 162, 164, 166, 171, 171, 180, 182, 203, 205, 212, 223, 244, 249, 255, 256, 261, 268, 297, 302, 317, 322, 335, 340]}, "(0, ζ, 0)": {"ζ = 0": [-100, -90, 0, 0, 0, 42, 48, 48, 54, 58, 62, 64, 66, 68, 71, 76, 79, 81, 81, 83, 89, 92, 96, 107, 109, 109, 135, 138, 143, 145, 149, 156, 165, 168, 170, 171, 180, 182, 198, 203, 209, 219, 244, 252, 255, 256, 264, 266, 292, 294, 317, 318, 325, 334], "ζ = 1/2*": [-100, -90, 15, 21, 31, 40, 45, 46, 57, 59, 62, 64, 64, 66, 72, 76, 78, 81, 82, 82, 87, 93, 95, 101, 105, 107, 133, 138, 140, 144, 153, 160, 162, 167, 170, 171, 180, 182, 200, 205, 211, 221, 244, 251, 255, 256, 263, 266, 293, 299, 316, 321, 328, 338], "ζ = 1": [-100, -90, 31, 33, 40, 41, 42, 43, 53, 60, 61, 62, 66, 74, 74, 75, 75, 78, 82, 83, 84, 84, 96, 98, 105, 105, 128, 134, 138, 145, 158, 162, 164, 166, 171, 171, 180, 182, 203, 205, 212, 223, 244, 249, 255, 256, 261, 268, 297, 302, 317, 322, 335, 340]}, "(0, 0, ζ)": {"ζ = 0": [-100, -90, 0, 0, 0, 42, 48, 48, 54, 58, 62, 64, 66, 68, 71, 76, 79, 81, 81, 83, 89, 92, 96, 107, 109, 109, 135, 138, 143, 145, 149, 156, 165, 168, 170, 171, 180, 182, 198, 203, 209, 219, 244, 252, 255, 256, 264, 266, 292, 294, 317, 318, 325, 334], "ζ = 1/4*": [-99, -92, 13, 21, 22, 37, 48, 50, 52, 55, 64, 66, 67, 68, 70, 76, 77, 79, 81, 82, 85, 91, 99, 105, 110, 112, 135, 139, 142, 143, 149, 153, 167, 169, 170, 171, 180, 182, 199, 202, 210, 218, 246, 251, 255, 256, 265, 267, 292, 293, 317, 318, 326, 333], "ζ = 1/2": [-96, -96, 26, 26, 38, 38, 41, 41, 56, 56, 66, 66, 68, 68, 73, 73, 74, 74, 80, 80, 86, 86, 103, 103, 112, 112, 137, 137, 141, 141, 150, 150, 169, 169, 171, 171, 181, 181, 201, 201, 214, 214, 249, 249, 255, 255, 266, 266, 292, 292, 318, 318, 330, 330]}}, "density_of_states": {"bin_width_cm-1": 20, "percent_of_modes": [0, 2, 8, 14, 10, 8, 6, 8, 7, 5, 8, 2, 6, 3, 4, 5, 3], "percent_imaginary": 3.7}, "mean_frequency_cm-1": null, "zero_point_energy_meV_per_atom": null, "vibrational_entropy_J_per_K_mol_atoms": null, "isochoric_heat_capacity_J_per_K_mol_atoms": null}, "ground_state": {"method": "r²SCAN+rVV10", "program": "our DFT code", "energy_above_hull_meV_per_atom": 62, "magnetic_order": "none"}, "notes_on_the_results": {"notes": ["The imaginary modes weren't calculated again with more k-points, although too few can make one where the bands are steep.", "There are imaginary modes at 6 of the 6 wavevectors that were calculated. The lowest calculated mode is 100i cm⁻¹ at Γ. It has 75% of its kinetic energy on S and 23% on Te, and moves the atoms mostly along a. S moves furthest. So the crystal, as calculated, would distort at 0 K, unless zero-point motion prevents it. Heat can make such a structure stable, which harmonic phonons can't show.", "The sums over the modes don't count as values, since they need every mode to be real. With every imaginary mode, which is 3.7% of all, taken as a real one of the same size, the sums over the zone give a mean frequency of 154 cm⁻¹, a zero-point energy of 28.6 meV per atom, and at 298 K an entropy of 37.2 and a heat capacity of 23.6 J/(K·mol of atoms). The lowest gap in the spectrum runs from 273 to 289 cm⁻¹."]}, "run_times": {"this_property": ["Our DFT code, r²SCAN+rVV10 single point, 145 runs: from 11 s (18 atoms, 96 k-points) to 98 s (36 atoms, 48 k-points) on 16 vCPUs, summing to 79 min.", "phonopy, phonon spectrum and thermal properties from given force constants (18 atoms): 2 s on 4 vCPUs (AMD EPYC).", "phonopy, phonon density of states from given force constants (18 atoms): 2 s on 4 vCPUs (AMD EPYC).", "phonopy, phonon dispersion from given force constants (18 atoms): 2 s on 4 vCPUs (AMD EPYC).", "Together these used 21 vCPU-hours."]}}